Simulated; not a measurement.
{"formula": "Mg5Ga4Bi", "space_group": "P4/mmm", "property": "relaxed structure and formation energy", "method": {"name": "r²SCAN", "program": "dft", "known_error": "On alloys and other crystals with few anions or none in our tests, it missed measured formation enthalpies by 0.05 eV per atom and volumes by 1.5% on average. Its competing phases and elements may have used any of our builds. Put on one zero, their energies agreed within 0.13 meV per atom in nine of ten, but about one magnetic run in fifty ended in another state."}, "notes": ["The values with spin–orbit coupling rest on a further run, with no atom moved. All the others leave it out.", "The hull is built from a list of measured and predicted phases of these elements, in the same method. Most of those were relaxed by a learned potential and then loosely by DFT, which in a few left the potential's cell as it was.", "Without spin–orbit coupling, which lowers free atoms of Tl, Pb, Bi and Po, the cohesive energy is too high.", "The states at the Fermi level are averaged over about 0.1 eV.", "A label such as Mg1 counts that element's sites, in the structure's order.", "The formation energy is relative to hcp Mg, α-Ga and rhombohedral Bi.", "Our list of phases has no other structure of this formula, so none was compared."], "structure": {"cell": {"a": 3.308, "c": 18.587}, "sites": [["Mg", "1a", 0, 0, 0], ["Mg", "2g", 0, 0, 0.1839], ["Mg", "2g", 0, 0, 0.3699], ["Ga", "2h", 0.5, 0.5, 0.0915], ["Ga", "2h", 0.5, 0.5, 0.2777], ["Bi", "1d", 0.5, 0.5, 0.5]], "relaxed_in": "r²SCAN", "before_relaxation": {"source": "a calculated one from the Alexandria database", "space_group": "P4/mmm", "cell": {"a": 3.45, "c": 17.684}, "sites": [["Mg", "1a", 0, 0, 0], ["Mg", "2g", 0, 0, 0.1863], ["Mg", "2g", 0, 0, 0.3716], ["Ga", "2h", 0.5, 0.5, 0.0935], ["Ga", "2h", 0.5, 0.5, 0.2794], ["Bi", "1d", 0.5, 0.5, 0.5]]}}, "values": {"formation_energy_eV_per_atom": -0.093, "energy_above_hull_meV_per_atom": 114, "cohesive_energy_eV_per_atom": 2.31, "band_gap_eV": 0.0, "states_at_fermi_level_per_eV_per_atom": 0.37, "unenhanced_sommerfeld_coefficient_mJ_per_K2_per_mol_of_atoms": 0.86, "density_g_per_cm3": 4.97, "volume_Å3_per_atom": 20.34, "magnetic_order": "none", "formation_energy_with_spin_orbit_eV_per_atom": -0.088, "band_gap_with_spin_orbit_eV": 0.0, "states_at_fermi_level_with_spin_orbit_per_eV_per_atom": 0.37, "dimensions_of_bonding": 3, "is_polar": false, "nearest_neighbours_Å": {"Mg–Ga": 2.89, "Bi–Bi": 3.31}, "neighbours": {"Mg1": "8 Ga at 2.89 Å and 4 Mg at 3.31 Å", "Mg2": "8 Ga (4 at 2.90 and 4 at 2.92 Å) and 4 Mg at 3.31 Å", "Mg3": "4 Ga at 2.90 Å, 4 Mg at 3.31 Å and 4 Bi at 3.36 Å", "Ga1": "8 Mg (4 at 2.89 and 4 at 2.90 Å) and 6 Ga (4 at 3.31, 1 at 3.40 and 1 at 3.46 Å)", "Ga2": "8 Mg (4 at 2.90 and 4 at 2.92 Å) and 4 Ga at 3.31 Å", "Bi": "4 Bi at 3.31 Å and 8 Mg at 3.36 Å"}, "lowest_mixture_of_other_formulas": [{"formula": "MgGa", "space_group": "Cmcm", "share_of_atoms": 0.6, "formation_energy_eV_per_atom": -0.173, "structure_is_by_analogy": true}, {"formula": "Mg3Bi2", "space_group": "Ia-3", "share_of_atoms": 0.25, "formation_energy_eV_per_atom": -0.324, "structure_is_from": "the Materials Project"}, {"formula": "MgGa2", "space_group": "P6_3/mmc", "share_of_atoms": 0.15, "formation_energy_eV_per_atom": -0.149, "structure_is_from": "the Materials Project"}], "energy_above_that_mixture_meV_per_atom": 114}, "notes_on_the_results": {"notes": ["DFT reaches this structure both by itself and after a learned potential has taken the relaxation's first steps. No distortion of lower symmetry was looked for, except any that an order of spins or orbitals brings, so the crystal may be unstable against one.", "No moments survive from a start with parallel spins."]}, "run_times": {"relaxation_and_ground_state": ["The learned potential PET-MAD, first guess at the structure, which DFT may not use (10 atoms): 13 s on 4 vCPUs (AMD EPYC).", "r²SCAN single point, 4 runs (10 atoms): from 9 s (162 k-points, light settings) to 13 s (162 k-points, spin-polarised, light settings) on 4 vCPUs (AMD EPYC), summing to 45 s.", "r²SCAN relaxation, 2 runs (10 atoms): 12 s (484 k-points, 5 steps) and 17 s (196 k-points, 8 steps) on 16 vCPUs (AMD EPYC).", "r²SCAN relaxation, 2 runs (10 atoms, 64 k-points): 11 s (3 steps) and 17 s (8 steps) on 4 vCPUs (AMD EPYC).", "r²SCAN single point with band energies (10 atoms, 288 k-points, bands at 126 k-points): 10 s on 16 vCPUs (AMD EPYC).", "r²SCAN single point with density of states (10 atoms, 98 k-points, 784-point k-mesh for the density of states): 23 s on 4 vCPUs (AMD EPYC).", "r²SCAN+SOC single point with density of states (10 atoms, 98 k-points, 784-point k-mesh for the density of states): 24 s on 16 vCPUs (AMD EPYC).", "Together these used 24 vCPU-minutes."]}}